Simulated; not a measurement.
{"formula": "Y2Cu3Zn5", "space_group": "P-4m2", "property": "electric field gradients and quadrupole couplings", "method": {"name": "r²SCAN", "program": "dft", "known_error": "In our tests on 74 crystals, 83 quadrupole couplings of various elements lay typically 10% from the measured ones, and within 25% four times in five, though small ones can be far off."}, "notes": ["The gradients are for atoms at rest. Vzz is the tensor's principal value of largest size. A coupling is the size of eQVzz/h, for the isotope's tabulated quadrupole moment Q (Stone, IAEA, INDC(NDS)-0833, 2021). A site's number counts its element's sites in the structure's order.", "At Y, Zn1, Zn2, Zn3 and Zn4, a coarser mesh of k-points may change the gradient by up to a quarter, or by 0.04 × 10²¹ V/m² where it is small."], "structure": {"cell": {"a": 3.968, "c": 10.725}, "sites": [["Y", "2g", 0, 0.5, 0.239], ["Cu", "1a", 0, 0, 0], ["Cu", "2g", 0, 0.5, 0.8674], ["Zn", "1b", 0.5, 0.5, 0], ["Zn", "1c", 0.5, 0.5, 0.5], ["Zn", "1d", 0, 0, 0.5], ["Zn", "2g", 0, 0.5, 0.6448]], "relaxed_in": "r²SCAN", "starting_structure": "a calculated one from the Alexandria database"}, "values": {"sites": {"Y": {"Vzz_1e21_V_per_m2": 4.69, "asymmetry": 0.02}, "Cu1": {"Vzz_1e21_V_per_m2": -1.66, "asymmetry": 0.0, "Vzz_axis": "along c", "isotope": "63Cu", "quadrupole_coupling_size_MHz": 8.85, "highest_NQR_line_MHz": 4.43}, "Cu2": {"Vzz_1e21_V_per_m2": -1.39, "asymmetry": 0.57, "Vzz_axis": "along c (towards a neighbouring Zn)", "isotope": "63Cu", "quadrupole_coupling_size_MHz": 7.39, "highest_NQR_line_MHz": 3.89}, "Zn1": {"Vzz_1e21_V_per_m2": -2.14, "asymmetry": 0.0, "isotope": "67Zn", "quadrupole_coupling_size_MHz": 6.32, "highest_NQR_line_MHz": 1.9}, "Zn2": {"Vzz_1e21_V_per_m2": -3.07, "asymmetry": 0.0, "isotope": "67Zn", "quadrupole_coupling_size_MHz": 9.06, "highest_NQR_line_MHz": 2.72}, "Zn3": {"Vzz_1e21_V_per_m2": -3.0, "asymmetry": 0.0, "isotope": "67Zn", "quadrupole_coupling_size_MHz": 8.86, "highest_NQR_line_MHz": 2.66}, "Zn4": {"Vzz_1e21_V_per_m2": -1.94, "asymmetry": 0.1, "isotope": "67Zn", "quadrupole_coupling_size_MHz": 5.72, "highest_NQR_line_MHz": 1.71}}}, "ground_state": {"method": "r²SCAN", "program": "dft", "energy_above_hull_meV_per_atom": 80, "magnetic_order": "none"}, "notes_on_the_results": {"notes": ["By Löwdin's projections, Cu1's d orbitals hold 9.78 electrons, and dxy + dx²−y² − (dxz + dyz)/2 − dz² is +0.01, with z along the axis of Vzz; Cu2's d orbitals hold 9.76 electrons, and dxy + dx²−y² − (dxz + dyz)/2 − dz² is 0.00, with z along the axis of Vzz. These counts move charge from anions to cations, so they compare only between sites with like neighbours, and to about 0.03 electron. A positive imbalance makes Vzz more positive, but uneven p orbitals, which aren't counted, often outweigh it."]}, "run_times": {"this_property": ["r²SCAN single point with electric field gradients (10 atoms, 2,250 k-points): 52 s on 16 vCPUs (Intel Xeon).", "r²SCAN single point with electric field gradients (10 atoms, 1,024 k-points): 1.8 min on 4 vCPUs (Intel Xeon).", "r²SCAN single point (10 atoms, 486 k-points): 90 s on 4 vCPUs (Intel Xeon).", "Together these used 27 vCPU-minutes."]}}